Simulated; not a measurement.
{"material": "amorphous Sb₁₇As₁₁Se₆₁S₁₁", "family": "infrared chalcogenide glasses", "design": {"base": "Se", "second": "Sb", "second_percent": 17, "third": "S", "third_percent": 11, "fourth": "As", "fourth_percent": 11}, "nominal_atomic_percent": {"As": 11.0, "S": 11.0, "Sb": 17.0, "Se": 61.0}, "method": "A learned potential (a NEP) made 4 melts of about 100 atoms at 1400 K. The DFT code then cooled them on r²SCAN+rVV10's own forces, from 1200 to 300 K at 14 K/ps under 0.3 GPa, at Γ, with large-core PAW datasets, a cutoff of 300 eV, a smearing of 0.15 eV, steps of 7 fs and a loose convergence of the electrons. It then relaxed the atoms and the volume at 0 K, with its usual datasets. The load was chosen to bring six trial glasses near their measured densities when a learned potential cooled them. So fast a quench leaves more disorder than a real glass has, and the composition may really crystallise or unmix. The DFT code calculated the cells in r²SCAN+rVV10 at Γ, without spin. A cell counts as relaxed if no force is over 0.15 eV/Å. A learned potential proposes how the ions follow a strain or a field, and directions in which it slides are pinned. That can leave one cell's modulus a fifth too high. The moduli are Voigt's averages, an upper bound. Neighbours are counted within 0.4 Å of the sum of their covalent radii but not across four-membered rings, and their means are over the atoms. The mean bond length averages each kind of bond's median. The formation energy is from the elements' crystals, in the same build and at the same cutoff but on their own k-meshes, with no correction. The electrons' responses are plain r²SCAN's. ε∞ and the Born charges are by perturbation theory, on a shifted 2×2×2 mesh. The spectrum is the DFT code's, of independent electrons on a 2×2×2 mesh, with the empty bands raised by HSE06's shift. Tauc's line is fitted where α is 100,000 to 400,000 per cm. The index is at 1550 nm, from that spectrum alone. The index leaves out the defects' absorption, below the Tauc gap or under 0.25 eV in r²SCAN. From that cut up to the foot of the range of Tauc's fit, or to 0.2 eV above the cut if that is higher, ε₂ is capped by a curve of Tauc's form, (1 − cut/E)², which is scaled to meet the spectrum there, so that ε₂ falls to zero with no step. That shape is a choice. The index's standard error holds the cut and the cap still. A nearly gapless cell's index can be a fifth from the others'. In plain r²SCAN the mean gap of the cells is 1.34 eV at Γ, but 1.22 eV on the spectrum's mesh, so a gap at Γ can overstate a cell's band gap.", "check_against_measurements": "None of these values has been checked against measurements.", "density_g_per_cm3": {"mean": 4.43, "standard_error": 0.023, "cells": 4}, "youngs_modulus_gpa": null, "refractive_index": {"mean": 2.807, "standard_error": 0.024, "cells": 4}, "static_dielectric_constant": {"mean": 12.862, "standard_error": 0.753, "cells": 4}, "tauc_gap_ev": {"mean": 1.59, "standard_error": 0.048, "cells": 4}, "mean_coordination": {"mean": 2.29, "standard_error": 0.006, "cells": 4}, "mean_bond_length_angstrom": {"mean": 2.47, "standard_error": 0.003, "cells": 4}, "formation_energy_ev_per_atom": {"mean": -0.059, "standard_error": 0.003, "cells": 4}, "reuss_lower_bound_on_youngs_modulus_gpa": null, "neighbours": {"As": {"S": {"number": 0.636, "median_distance_angstrom": 2.271}, "Sb": {"number": 0.045, "median_distance_angstrom": 2.681}, "Se": {"number": 2.318, "median_distance_angstrom": 2.424}}, "S": {"As": {"number": 0.636, "median_distance_angstrom": 2.271}, "Sb": {"number": 0.818, "median_distance_angstrom": 2.483}, "Se": {"number": 0.523, "median_distance_angstrom": 2.214}}, "Sb": {"As": {"number": 0.029, "median_distance_angstrom": 2.681}, "S": {"number": 0.529, "median_distance_angstrom": 2.483}, "Se": {"number": 2.471, "median_distance_angstrom": 2.626}}, "Se": {"As": {"number": 0.418, "median_distance_angstrom": 2.424}, "S": {"number": 0.094, "median_distance_angstrom": 2.214}, "Sb": {"number": 0.689, "median_distance_angstrom": 2.626}, "Se": {"number": 0.811, "median_distance_angstrom": 2.359}}}, "spectrum": {"note": "Near and below the gap it includes the defect states that so fast a quench leaves. There one cell's transition can dominate, and so coarse a mesh can exaggerate it.", "photon_energy_ev": [0.6, 1.1, 1.6, 2.1, 2.6, 3.1, 3.6, 4.1, 4.6], "epsilon_2": [0.0, 0.0, 0.019, 1.758, 5.367, 8.324, 9.925, 10.291, 9.721]}, "each_cells_hse06_gap_between_levels_at_gamma_ev": [1.812, 1.758, 1.755, 1.944], "hse06_shift_of_the_spectrum_ev": 0.503, "each_cells_refractive_index": [2.853, 2.799, 2.831, 2.742], "notes_on_the_results": {"why_null": "Values of youngs_modulus_gpa and reuss_lower_bound_on_youngs_modulus_gpa that aren't known to be sound are left out.", "remarks": ["HSE06's highest filled and lowest empty levels at Γ may be a defect's.", "HSE06's shift is how much further apart it puts the six levels on each side of the gap, on average, than r²SCAN does.", "Tauc's line is fitted to the cells' mean r²SCAN spectrum of independent electrons, raised by HSE06's shift, where α is 100,000 to 400,000 cm⁻¹.", "The cells that have a spectrum have a mean density of 4.430 g/cm³.", "The index depends on the place and the shape of its cut. With a linear ramp from 0.2 eV below the cut to 0.2 eV above it, in place of the cap, it would be 2.806."]}, "run_times": ["melt and quench on a learned NEP in LAMMPS, and an anneal on PET-MAD-S 1.6, of which only 4 hot melts are used here, 6 runs (100 atoms): 924 to 1,544 s each on 4 vCPUs (AMD EPYC).", "r²SCAN+rVV10 dynamics in the DFT code, for one of a quench's four stages, 16 runs (100 atoms): 239 to 354 s each on one H100.", "r²SCAN+rVV10 relaxation, 4 runs (100 atoms): 127 to 510 s each on 8 vCPUs (Intel Xeon).", "r²SCAN optical spectrum and HSE06 levels in the DFT code, 4 runs (100 atoms): 151 to 592 s each on 16 vCPUs (Intel Xeon).", "r²SCAN+rVV10 elastic constants in the DFT code, with the ions' moves proposed by the learned potential PET-MAD-S 1.6, 4 runs (100 atoms): 202 to 430 s each on 16 vCPUs (AMD EPYC, Intel Xeon).", "r²SCAN response to a field in the DFT code, 4 runs (100 atoms): 21 to 27 s each on one H100.", "r²SCAN+rVV10 force constants in the DFT code, along moves proposed by the learned potential PET-MAD-S 1.6, 4 runs (100 atoms): 184 to 397 s each on 16 vCPUs (AMD EPYC, Intel Xeon)."]}